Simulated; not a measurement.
{"formula": "ScHfAg6", "space_group": "Pmm2", "property": "orbital make-up of the electronic states", "method": {"name": "r²SCAN, with Löwdin's projections of the states", "program": "our DFT code", "known_error": "In our tests on 61 crystals, our DFT code and VASP agreed within 0.05 eV on a centre and 1 point on a share nine times in ten, but another choice of orbitals often changes a share by 10 to 60% of itself, and typically moves a centre by 0.1 eV, or by 0.3 for an early metal's d and 0.7 for a metal's p."}, "notes": ["Our DFT code projects the states on free atoms' orbitals, made orthogonal by Löwdin's method, and our own script averages over energy, so counts and shares are approximate.", "A shell's centre is the mean energy of the middle 80% of its filled states, over all its element's atoms, and its marks are the means around their 10% and 90% points. Its count includes its share of the bonds, so a formally empty shell has one too.", "Energies are from the Fermi level, and states are counted down to −12 eV, or −17 for Sc 3d and Hf 5d. A shell may have gaps between its marks, so its centre is a mean and needn't be a level. Weight in a distant band can pull a mark far out, and the centre too.", "Densities of states are of both spins, and are converged to about 5%, except beside narrow peaks and in dips. Those at the Fermi level are averaged over about 0.1 eV, so beside a steep edge they take in its tail.", "The rest of the states lies in shells that aren't named, such as most elements' outer s, or in no orbital, as between the atoms. Most metals' empty p shells aren't projected on, so their neighbours' counts and shares take in part of that weight.", "The d shell of Sc is wide enough to take in part of the neighbours' states, so its weight in the filled states and at the Fermi level can be too high.", "These states are calculated without spin–orbit coupling, which would split Hf 5d."], "structure": {"cell": {"a": 4.844, "b": 5.94, "c": 5.006}, "sites": [["Sc", "1a", 0, 0, 0], ["Hf", "1d", 0.5, 0.5, 0.3063], ["Ag", "1b", 0, 0.5, 0.9871], ["Ag", "1c", 0.5, 0, 0.3212], ["Ag", "2g", 0, 0.2547, 0.4908], ["Ag", "2h", 0.5, 0.2486, 0.8132]], "relaxed_in": "r²SCAN", "starting_structure": "a calculated one from the Open Quantum Materials Database"}, "values": {"filled_shells": {"Sc 3d": {"electrons_per_atom": 1.9, "centre_eV": -2.15, "lower_mark_eV": -6.0, "upper_mark_eV": -0.2}, "Hf 5d": {"electrons_per_atom": 3.2, "centre_eV": -2.39, "lower_mark_eV": -6.2, "upper_mark_eV": -0.3}, "Ag 4d": {"electrons_per_atom": 9.8, "centre_eV": -5.27, "lower_mark_eV": -6.4, "upper_mark_eV": -4.1}}, "states_at_the_fermi_level_per_eV_per_atom": 0.45, "mean_states_per_eV_per_atom_in_ranges_from_the_fermi_level": {"−1.5 to 0 eV": 0.43, "−0.3 to 0 eV": 0.42, "0 to 0.3 eV": 0.51, "0 to 1.5 eV": 0.55}, "shares_at_the_fermi_level_percent": {"Hf 5d": 34, "Sc 3d": 23, "Ag 4d": 8, "the rest": 36}, "states_at_the_fermi_level_per_eV_per_atom_of_its_element": {"Sc 3d": 0.82, "Hf 5d": 1.23, "Ag 4d": 0.047}}, "ground_state": {"method": "r²SCAN", "program": "our DFT code", "energy_above_hull_meV_per_atom": 49, "magnetic_order": "none"}, "notes_on_the_results": {"notes": ["Within 1.5 eV of the Fermi level the density of states, per eV and atom and averaged over about 0.1 eV, is highest (1.08) at the upper end of that range. Within 1.5 eV of the Fermi level it is lowest (0.35) at −1.30 eV."]}, "run_times": {"this_property": ["Our DFT code, r²SCAN single point with density of states (8 atoms, 336 k-points, 2,002-point k-mesh for the density of states): 44 s on 16 vCPUs (AMD EPYC)."]}}